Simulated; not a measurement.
{"step": "CH2C* → CH2* + C*", "face": "NiSi(010)", "about": "Part of a network of reactions for the thermal atomic layer deposition of NiSi on itself. The slab was cut from the crystal at rev-vdW-DF2's lattice (a = 5.156, b = 3.364, c = 5.600 Å), and is 6.7 Å thick, with its lowest 40% of atoms held and Ni and Si outermost. In rev-vdW-DF2 its surface energy is 16% above that of the lowest face that was tried, (111), at chemical potentials midway between those of the film's equilibria with its two neighbouring solids. In rev-vdW-DF2's tests of this slab with Cl, CO and an adatom, a finer k-mesh than the energies' moved an energy of adsorption by up to 0.01 eV (0.9%), a wider cell (where the site was the same) by 0.05 eV (3.9%), and more held layers by 0.03 eV (2.3%), where the percentages are of those energies' mean size. Large adsorbates in the wide cell also shift the top atoms sideways, by up to 0.5 Å, which those tests don't cover. ", "method": "Plane-wave PAW DFT in our DFT code. rev-vdW-DF2 made the structures and vibrations, from starts that learned potentials proposed, and r²SCAN+rVV10, optB88-vdW and RPBE are single points on those structures. optB88-vdW is close kin to rev-vdW-DF2, so their agreement shows little, and RPBE has no dispersion, so it binds large fragments too weakly. A star marks what is adsorbed. Each fragment is alone in its cell on a clean face, where a film that grows is crowded and rough. Energies are electronic, with no zero-point energy unless they say so. The slab is Ni40Si40, with its lowest 32 atoms held, in a cell of 1.16 nm² by 22.5 Å, with a dipole correction. Its k-mesh is 2×2 shifted for structures and 3×3 shifted for energies, which are extrapolated from a Gaussian smearing of 0.2 eV. Each energy had a search for lower electronic states. rev-vdW-DF2's also tested for a magnet, and the other methods have spin only where it found one. Wavenumbers are with the slab held still, so by the reduced mass the stretch of a bond to one of its atoms is too low, by up to about half where that atom is much the lighter. Reactants and products are each at their lowest found, and apart, from runs that aren't among those timed here. Atoms count as bonded within 1.22 times the sum of their covalent radii plus 0.1 Å, and hollows of different stacking aren't told apart.", "search": "The learned potential PET-MAD began 18 scans and 40 guesses with the bonds half made, and refined the lowest, which it also tried at 24 other places. Another learned potential climbed from 32 copies of the lowest tops. DFT tried 3 of the lowest paths, and a lower one may exist. Moves between sites and conformers are taken to be faster than the step. One calculator jumped between all these structures, which is the likely cause of any warning on its trajectory's energy.", "known_errors": ["Against 15 barriers of small molecules on Ru, Rh, Ir and NiAl, derived from measurements (three are those of functionals that match molecular beams, one of them RPBE), the mean absolute error was 0.41 eV (46% of the mean size) in rev-vdW-DF2, 0.50 (55%) in r²SCAN+rVV10, 0.35 (39%) in optB88-vdW and 0.16 (18%) in RPBE. On average rev-vdW-DF2 put the 7 from the gas 0.56 eV (77%) too low, the 5 splittings on the surface 0.29 eV (31%) too low and the 3 recombinations 0.28 eV (22%) too high. In rev-vdW-DF2, 29 differences between them of over 0.2 eV (0.87 on average) were 58% off, and 86% had the right sign. So rev-vdW-DF2 missed our pass mark (0.2 eV and 25%, with differences under 50% off and 85% right in sign). RPBE met it. Trends between faces are barely tested. No measured case had a halogen, a precursor or a large ligand, or was on Mo or a silicide.", "A random 162 steps were searched again on PET-MAD alone, about three times as hard and from another seed. In rev-vdW-DF2 its top was over 0.1 eV lower (about 14% of a typical barrier) in 24, and that much higher in 11. Only 10 of the lower ones were converged saddles that lead to the products, and those were at most 0.5 eV lower.", "As a test of the program alone, VASP made r²SCAN+rVV10 single points on the same structures for 1099 steps of smaller fragments without spin. Its barriers differed from our DFT code's by a mean 0.004 eV (0.6% of their mean size), and by at most 0.03."], "outcome": "The top is a saddle that was converged on DFT's forces, with a negative curvature along its mode. DFT relaxations from its two sides gave the structures before and after it. Those could stop at 0.05 eV/Å, so either may be a shelf and no true minimum.", "top_above_the_reactants_eV": {"rev-vdW-DF2": 1.87, "r²SCAN+rVV10": 1.94, "optB88-vdW": 1.87, "RPBE": 1.91, "range": "0.07 eV, 4% of their mean size (0.07 eV without RPBE)"}, "reaction_energy_eV": {"rev-vdW-DF2": 0.29, "r²SCAN+rVV10": 0.14, "optB88-vdW": 0.28, "RPBE": 0.34, "range": "0.20 eV, 76% of their mean size (0.15 eV without RPBE)", "signs": "agree"}, "rates": {"about": "By transition-state theory, at kT/h over the highest in free energy of the top and the two sides, with no tunnelling, diffusion or count of equivalent paths. Where two fragments meet, a constant is per site, and is to be multiplied by both coverages. The adsorbate's atoms vibrate harmonically on a rigid slab, with imaginary modes and those under 50 cm⁻¹ raised to that, which understates the entropy of what is loosely bound.", "°C": [200, 300, 400], "forward": {"rev-vdW-DF2_zero_point_change_to_the_top_eV": -0.09, "rev-vdW-DF2_prefactor_over_the_top_at_300_°C_per_s": "9.3e+12", "log10_rate_constant_per_s": {"rev-vdW-DF2": [-6.0, -2.6, -0.3], "r²SCAN+rVV10": [-6.8, -3.3, -0.8], "optB88-vdW": [-6.0, -2.6, -0.3], "RPBE": [-6.5, -3.0, -0.6], "range": [0.8, 0.7, 0.5], "range_without_RPBE": [0.8, 0.7, 0.5]}}, "backward": {"rev-vdW-DF2_zero_point_change_to_the_top_eV": -0.04, "rev-vdW-DF2_prefactor_over_the_top_at_300_°C_per_s": "9.7e+12", "log10_rate_constant_per_s": {"rev-vdW-DF2": [-3.5, -0.6, 1.5], "r²SCAN+rVV10": [-5.8, -2.5, -0.1], "optB88-vdW": [-3.6, -0.6, 1.4], "RPBE": [-3.4, -0.5, 1.6], "range": [2.4, 2.0, 1.7], "range_without_RPBE": [2.3, 1.9, 1.6]}}}, "in_rev-vdW-DF2": {"apart": {"CH2C*": "C to 1 Ni and 2 Si; C to 1 Ni", "CH2*": "C to 2 Si", "C*": "C to 2 Ni and 2 Si"}, "along_the_path": {"before": {"eV_against_the_top_on_the_structures_mesh": -1.04, "parting_C1–C2_Å": 1.52, "bonded": "C to 1 Ni and 2 Si; C to 1 Si"}, "top": {"eV_against_the_top_on_the_structures_mesh": 0.0, "parting_C1–C2_Å": 2.31, "bonded": "C to 2 Ni and 2 Si; C to 1 Si"}, "after": {"eV_against_the_top_on_the_structures_mesh": -1.34, "parting_C1–C2_Å": 3.03, "bonded": "C to 2 Ni and 2 Si; C to 2 Si"}}, "at_the_top": {"bonds_to_the_slab_Å": {"C1–Si(s)": [1.84, 1.88], "C1–Ni(s)": [1.99, 2.2], "C2–Si(s)": [1.88]}, "own_bonds_Å": {"C2–H3": 1.1, "C2–H4": 1.09}, "bader_charge_e": -2.35, "bader_charges_e": {"C1": -1.67, "C2": -0.79, "H3": 0.04, "H4": 0.07}, "work_function_eV": {"clean": 5.01, "with_it": 4.81}, "d_band_centre_of_the_bonded_atoms_when_clean_eV": -2.02, "largest_move_of_a_slab_atom_Å": 0.26, "wavenumbers_cm-1": "301i 194 315 383 548 578 709 733 858 1329 2955 3073", "structure_Å": "C1 0.00 0.00 0.53; C2 0.00 2.08 1.52; H3 -0.94 2.26 2.07; H4 0.79 1.72 2.19; Ni(s) -0.19 -0.18 -1.65; Si(s) 0.39 -1.81 0.25; Si(s) -1.57 0.80 0.03; Ni(s) 1.90 -0.02 -0.05; Si(s) 0.54 3.19 0.10"}}, "run_times": ["a search for a fragment's poses with the learned potential PET-MAD (84 atoms): 147 s on 16 vCPUs (AMD EPYC).", "a search for a step's saddles with the learned potential PET-MAD (84 atoms): 1,146 s on 16 vCPUs (Intel Xeon).", "rev-vdW-DF2 search for a saddle and its ends in our DFT code, with the learned potential PET-MAD choosing the steps (84 atoms): 1,249 s on 16 vCPUs (Intel Xeon).", "rev-vdW-DF2 relaxation of a slab in our DFT code (80 atoms): 40 s on 16 vCPUs (Intel Xeon).", "rev-vdW-DF2 single point on a slab in our DFT code, with a search for lower electronic states, 3 runs (80 to 84 atoms): 25 to 291 s each on 16 vCPUs (AMD EPYC, Intel Xeon).", "r²SCAN+rVV10 single point on a slab in our DFT code, with a search for lower electronic states, 2 runs (80 to 84 atoms): 209 to 243 s each on 16 vCPUs (Intel Xeon).", "optB88-vdW single point on a slab in our DFT code, with a search for lower electronic states, 2 runs (80 to 84 atoms): 48 to 53 s each on 16 vCPUs (AMD EPYC, Intel Xeon).", "RPBE single point on a slab in our DFT code, with a search for lower electronic states, 2 runs (80 to 84 atoms): 28 to 44 s each on 16 vCPUs (AMD EPYC).", "searches for saddles and their ends with a learned potential, and not DFT (84 atoms): 25 s on one shared H100.", "rev-vdW-DF2 force constants of an adsorbate by finite differences in our DFT code (84 atoms): 490 s on 16 vCPUs (Intel Xeon)."]}